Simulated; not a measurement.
{"formula": "Fe2SnSb2", "space_group": "C2/c", "property": "magnetocrystalline anisotropy and orbital moments", "method": {"name": "r²SCAN with spin–orbit coupling, in the projected form, by second variation, summed by tetrahedra, without the spins' canting", "program": "dft", "known_error": "On 20 ferromagnetic metals in our tests, given their measured structures and orders, it had the measured easy direction for 16 and the anisotropy constant within a factor of two for 10, but another order can reverse its sign. r²SCAN has no unique form for spins that can tilt. On 60 random magnets with small cells, in the DFT code but with smearing, older PAW data and coarser k-meshes, the spin–orbit part in its multicollinear form, which we trust less, differed from the projected form's by a median of 21%, and had the other sign for 6."}, "notes": ["These values belong to the calculated collinear order, which may well not be the real one, and another order would have others.", "The anisotropy is for 0 K, and includes the dipolar energy. We haven't tested the orbital moments against measurements.", "The remaining notes are on the crystal's structure and ground state.", "r²SCAN puts the magnetic metals Cr, Fe and Co too low in energy beside many of their compounds, so one that has been made can seem unstable, most of all where that element is among its competing phases.", "r²SCAN can give a metal moments that are too large, or that the real one lacks, and can choose the wrong order."], "caution": "Some of these results are doubtful; see the notes after them.", "structure": {"cell": {"a": 11.45, "b": 6.902, "c": 6.56, "beta": 125.78}, "sites": [["Fe", "8f", 0.0794, 0.2431, 0.4798], ["Sn", "4e", 0, 0.5947, 0.25], ["Sb", "8f", 0.1742, 0.0828, 0.236]], "relaxed_in": "r²SCAN", "starting_structure": "a calculated one from the Alexandria database"}, "values": {"anisotropy_constant_MJ_per_m3": 0.098, "anisotropy_energy_meV_per_magnetic_atom": 0.032, "easy_axis": "b", "hard_axis": "[0.96 0 1]", "direction_is_clear_of_the_k_point_error": false, "orbital_moments_μB": {"spins along b": {"Fe": 0.087}, "spins along [−0.01 0 1]": {"Fe": 0.088}}}, "ground_state": {"method": "r²SCAN", "program": "dft", "energy_above_hull_meV_per_atom": 175, "magnetic_order": "antiferromagnetic"}, "notes_on_the_results": {"notes": ["In the calculated order, spins are parallel out to 2.45 Å, and opposed in all of the Fe–Fe pairs at 3.76 Å and in all at 3.90 Å. The real crystal's pattern can be another.", "Spin–orbit coupling is added to the collinear state by second variation. In r²SCAN the spin moments within atomic spheres are Fe ±2.50 μB.", "The easiest direction comes out as b. Spins along [−0.01 0 1] cost 0.0322 meV per magnetic atom more, and along [0.96 0 1], the hardest, 0.3288. The barrier between the first two is K = 0.098 MJ/m³, to within about 0.071 from the k-points and how they are summed. K is too near its error, so which direction is easier isn't settled.", "In meV per magnetic atom, the energy along [−0.01 0 1] less that along b is made of +0.0364 from spin–orbit coupling in second variation with smearing, +0.0196 from removing the smearing and −0.0238 from the dipolar fields between the atoms (without a sample's shape). Half the change in each element's spin–orbit energy is Fe +0.0970, Sn +0.1888, Sb −0.2434. That splits what two elements cause together equally between them, and would add up to the first part if second order were exact. The shares leave out what removing the smearing adds, so they are at best a rough guide to which element causes the anisotropy.", "Orbital moments are means over a site's atoms, projected on orthogonalised (Löwdin) atomic orbitals, in second variation, and positive where parallel to the atom's spin.", "The elements' parts nearly cancel, so second variation may be far off a self-consistent result.", "The dipolar part is summed over the spin density of the run without spin–orbit coupling. It leaves out each atom's field on itself, taking an atom to be all the points that lie nearest to it.", "In its projected form, r²SCAN sees the spin density only along the direction that is being tested, so a tilt of the spins away from that direction has no exchange field. Symmetry lets the spins cant when they lie along some of these directions. The projected form leaves out the energy of that canting, which can exceed the whole anisotropy, and reverse its sign.", "The finest k-mesh has 5,184 points. The directions' energies are summed on it by tetrahedra, which have no smearing but converge more slowly with the k-mesh. The density, the spin and orbital moments and the elements' shares have a Gaussian smearing of 0.1 eV. The PAW data and the cutoff, of 561 eV, are the defaults of the DFT code."]}, "run_times": {"this_property": ["r²SCAN single point (10 atoms, 192 k-points, spin-polarised): 51 s on 8 vCPUs (Intel Xeon).", "NumPy and SciPy, dipolar sum over the spin density: 6 s on 8 vCPUs (Intel Xeon).", "r²SCAN single point with force-theorem magnetic anisotropy, continued from the converged state, 2 runs (10 atoms, 192 k-points, spin-polarised): 6.5 min (1,536-point k-mesh for the non-self-consistent bands) and 15 min (5,184-point k-mesh for the non-self-consistent bands) on 8 vCPUs (Intel Xeon).", "Together these used 3.0 vCPU-hours."]}}